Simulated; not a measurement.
{"formula": "V3Fe", "space_group": "Pm-3n", "property": "phonon-limited electrical resistivity", "method": {"name": "An attempt at harmonic phonons and their coupling to the electrons by linear response in r²SCAN, without spin–orbit coupling, and then at the Boltzmann equation, whose result our own script scales to the converged plasma energy", "program": "dft", "known_error": "In our tests it gave 0.35 to 1.6 times the measured resistivities of 37 compounds, and typically 0.85 times."}, "notes": ["The remaining notes are on the crystal's structure and ground state.", "A real form can lie above another if it is made at high pressure or temperature. DFT can also misrank two forms, as r²SCAN puts rutile above anatase, and hcp Co above bcc.", "r²SCAN puts the magnetic metals Cr, Fe and Co too low in energy beside many of their compounds, so one that has been made can seem unstable, most of all where that element is among its competing phases.", "r²SCAN can give a metal moments that are too large, or that the real one lacks, and can choose the wrong order."], "caution": "Some of these results are doubtful; see the notes after them.", "structure": {"cell": {"a": 4.64}, "sites": [["V", "6c", 0.25, 0, 0.5], ["Fe", "2a", 0, 0, 0]], "relaxed_in": "r²SCAN", "starting_structure": "a calculated one from the Materials Project"}, "values": {"resistivity_300K_microohm_cm": null}, "ground_state": {"method": "r²SCAN", "program": "dft", "energy_above_hull_meV_per_atom": 13, "magnetic_order": "antiferromagnetic"}, "notes_on_the_results": {"notes": ["No value is given. The ground state has moments, which a run in PBEsol didn't keep, and this calculation is of the crystal without them.", "The run's numbers follow all the same. They may be far off.", "The DFT code relaxed the crystal again in r²SCAN, where its volume is 1.6% smaller. Linear response gave its harmonic phonons and their coupling to the electrons, on a mesh that stands for a supercell 14 Å wide. The electrons' smearing of 0.4 eV, with which the phonons were calculated, can hide a weak charge-density wave. For the sums over the Fermi surface, the phonons and their coupling were interpolated onto a much denser mesh.", "By the Boltzmann equation, phonons give a perfect crystal 30.3 μΩ cm at 300 K.", "Carriers, in r²SCAN: a plasma energy of 4.34 eV, 0.89 states per eV per atom at the Fermi level, and a root mean square speed of 0.31 × 10⁶ m/s.", "Scattering: λ = 0.52, and λ_tr = 0.54 with each collision counted by how much it turns the current. Half of λ_tr comes from phonons under 28.4 meV. The lifetime, by Drude's formula, is 8.56 fs.", "In μΩ cm, the resistivity is 1207 λ_tr over the square of the plasma energy in eV, times 0.90 for how fully 300 K excites the phonons, and times 0.97 for the rest: the current favours the states that scatter least, and the bands change within kT of the Fermi level. With only the temperature and the phonons' excitation changed, as in Ziman's formula, it rises by 0.399% per K at 300 K, and falls to 2.62 μΩ cm at 77 K, where that formula errs high. Half of the resistivity at 77 K comes from phonons under 23.2 meV.", "The mean free path, weighted by the current, is 3.16 nm. A square wire 8 nm wide along an edge of the cubic cell would have 37.5 μΩ cm, if its walls scatter every electron diffusely. Wires in other directions may differ: in our two tests on cubic metals, they gave up to 7% more in NiAl, and about twice as much in ReO₃.", "By Drude's formula, the resistivity is scaled from the plasma energy on the Fermi surface's mesh to the converged one. The mean free path isn't scaled, and its change with the mesh isn't given. With an eighth of the points on the mesh for the Fermi surface, the resistivity comes out within 1%, and the wire's differs by under 1%. The full mesh's density of states is within 3% of the converged one. The phonons' own mesh wasn't refined. The phonons were calculated directly at none of the wavevectors that would double the primitive cell, so an instability there could be missed.", "The remaining notes are on the crystal's structure and ground state.", "The crystal lies 13 meV per atom above another structure of this formula, one built by analogy with a form of Mn₃Fe, in space group P4/mmm."]}, "run_times": {"this_property": ["r²SCAN single point, 2 runs (8 atoms): 6 s (5×5×5 k-mesh) and 8 s (11×11×11 k-mesh) on 4 vCPUs (AMD EPYC).", "r²SCAN relaxation (8 atoms, 500 k-points, 6 steps): 11 s on 4 vCPUs (AMD EPYC).", "r²SCAN DFPT electron–phonon coupling with its ground state, Boltzmann resistivity and Eliashberg equations (8 atoms, 6×6×6 k-mesh, 3×3×3 q-mesh, 18×18×18 fine k- and q-mesh): 9.6 min on 16 vCPUs (AMD EPYC).", "Together these used 2.6 vCPU-hours."]}}